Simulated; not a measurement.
{"formula": "In4Se3", "space_group": "Pnnm", "property": "orbital make-up of the electronic states", "method": {"name": "r²SCAN+rVV10, with Löwdin's projections of the states", "program": "our DFT code", "known_error": "In our tests on 61 crystals, our DFT code and VASP agreed within 0.05 eV on a centre and 1 point on a share nine times in ten, but another choice of orbitals often changes a share by 10 to 60% of itself, and typically moves a centre by 0.1 eV, or by 0.3 for an early metal's d and 0.7 for a metal's p."}, "notes": ["Our DFT code projects the states on free atoms' orbitals, made orthogonal by Löwdin's method, and our own script averages over energy, so counts and shares are approximate.", "A shell's centre is the mean energy of the middle 80% of its filled states, over all its element's atoms, and its marks are the means around their 10% and 90% points. Its count includes its share of the bonds, so a formally empty shell has one too.", "Energies are from the valence-band top, and states are counted down to −17 eV. A shell may have gaps between its marks, so its centre is a mean and needn't be a level. Weight in a distant band can pull a mark far out, and the centre too.", "The shares of the highest filled and the lowest empty state are means over any states that are degenerate with them. Those within 0.3 eV can differ, since a flatter band nearby can outweigh that state.", "The rest of the states lies in shells that aren't named, such as most elements' outer s, or in no orbital, as between the atoms.", "These states are calculated without spin–orbit coupling, which would split In 5p and Se 4p."], "caution": "The crystal's structure or ground state is in some doubt; see the notes after the results.", "values": {"filled_shells": {"In 5s": {"electrons_per_atom": 1.3, "centre_eV": -4.77, "lower_mark_eV": -8.2, "upper_mark_eV": -1.0}, "In 5p": {"electrons_per_atom": 1.5, "centre_eV": null, "lower_mark_eV": null, "upper_mark_eV": -1.1}, "Se 4p": {"electrons_per_atom": 4.5, "centre_eV": -3.01, "lower_mark_eV": -5.8, "upper_mark_eV": -1.1}}, "shares_within_0.3_eV_of_the_valence_band_top_percent": {"Se 4p": 46, "In 5s": 33, "In 5p": 17, "the rest": 4}, "shares_within_0.3_eV_of_the_conduction_band_bottom_percent": {"In 5s": 34, "In 5p": 32, "Se 4p": 19, "the rest": 16}, "shares_of_the_highest_filled_state_percent": {"Se 4p": 39, "In 5s": 33, "In 5p": 22, "the rest": 6}, "shares_of_the_lowest_empty_state_percent": {"In 5p": 35, "In 5s": 33, "Se 4p": 14, "the rest": 18}}, "structure": {"cell": {"a": 12.369, "b": 15.305, "c": 4.098}, "sites": [["In", "4g", 0.0251, 0.1865, 0], ["In", "4g", 0.1048, 0.4253, 0], ["In", "4g", 0.1434, 0.0327, 0], ["In", "4g", 0.1607, 0.7099, 0], ["Se", "4g", 0.3432, 0.4241, 0], ["Se", "4g", 0.3484, 0.0957, 0], ["Se", "4g", 0.361, 0.7704, 0]], "relaxed_in": "r²SCAN+rVV10", "starting_structure": "a calculated one from the Materials Project"}, "ground_state": {"method": "r²SCAN+rVV10", "program": "our DFT code", "energy_above_hull_meV_per_atom": 9, "magnetic_order": "none"}, "notes_on_the_results": {"notes": ["Part of In 5p lies far down, among the s bands, which pull its lower mark down to −12.8 eV, and can pull its centre too, which comes out at −4.22 eV, so neither is given as a value.", "The remaining notes are on the crystal's structure and ground state.", "In r²SCAN+rVV10, a gap as narrow as this crystal's is often half the real one, or less."]}, "run_times": {"this_property": ["Our DFT code, r²SCAN+rVV10 single point with density of states (28 atoms, 63 k-points, 280-point k-mesh for the density of states): 3.4 min on 16 vCPUs (AMD EPYC)."]}}